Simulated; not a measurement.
{"material": "amorphous As₃₄In₉Se₅₇", "nominal_atomic_percent": {"As": 34.0, "In": 9.0, "Se": 57.0}, "how_its_cells_were_made": "A learned potential (a NEP) cooled 6 melts of about 100 atoms (starting temperature 1200 K) at 0.7 K/ps, under 0.3 GPa, and another, PET-MAD, annealed them. VASP, in r²SCAN+rVV10 without spin, then relaxed each glass's atoms and volume at 0 K. The melts were cooled under a load, which was chosen to bring six trial glasses near their measured densities. So fast a quench leaves more disorder than a real glass has, and the composition may really crystallise or unmix.", "cell": "Number 1 of 6. One cell's values scatter about the glass's.", "atoms_in_the_cell": {"As": 33, "In": 9, "Se": 56}, "structure": {"method": "A learned potential's quench, last relaxed in r²SCAN+rVV10 by our DFT code.", "cubic_cell_side_angstrom": 14.117, "positions_angstrom": {"As": [[1.44, 13.43, 2.65], [1.17, 3.26, 13.82], [0.49, 8.84, 7.09], [8.66, 8.13, 9.9], [7.83, 3.44, 10.12], [6.34, 5.31, 6.2], [13.84, 6.95, 5.62], [10.29, 6.28, 9.6], [13.64, 1.83, 7.86], [0.8, 3.75, 4.52], [12.67, 10.25, 12.78], [1.49, 0.29, 5.07], [11.53, 0.44, 10.62], [10.44, 6.38, 2.62], [11.16, 9.57, 7.78], [9.88, 9.1, 4.66], [5.19, 8.02, 4.57], [5.58, 6.63, 9.58], [1.7, 11.88, 12.24], [3.17, 2.44, 2.15], [7.59, 0.29, 11.88], [3.01, 0.22, 8.8], [9.8, 13.77, 3.27], [11.88, 7.85, 12.83], [5.89, 8.18, 0.94], [4.23, 10.81, 2.61], [7.09, 12.6, 9.04], [9.59, 13.7, 6.84], [10.79, 13.29, 13.94], [13.41, 5.06, 11.52], [7.08, 1.99, 0.53], [5.57, 13.73, 10.66], [0.04, 13.56, 8.37]], "In": [[9.04, 2.41, 5.11], [4.28, 10.22, 10.62], [6.9, 4.98, 2.63], [3.02, 11.34, 6.18], [14.06, 6.14, 2.12], [11.86, 10.63, 2.25], [2.09, 6.5, 9.71], [4.24, 13.95, 13.69], [7.8, 5.8, 12.93]], "Se": [[12.0, 13.35, 1.93], [7.76, 0.12, 5.29], [5.46, 10.75, 4.65], [0.83, 4.95, 6.61], [5.14, 2.35, 13.3], [3.96, 5.56, 8.18], [2.89, 8.92, 7.04], [4.87, 1.59, 9.54], [13.97, 10.41, 0.66], [0.75, 1.99, 1.77], [3.89, 11.18, 13.13], [12.97, 3.77, 13.55], [2.0, 11.16, 9.95], [8.44, 4.95, 4.9], [9.19, 4.98, 1.09], [8.62, 12.44, 10.97], [10.48, 10.91, 13.57], [2.02, 5.19, 0.89], [3.78, 14.09, 2.32], [11.96, 7.73, 1.2], [6.21, 10.38, 8.94], [1.49, 4.32, 10.99], [11.94, 12.81, 8.95], [6.73, 7.67, 6.46], [4.77, 5.46, 4.36], [8.6, 4.98, 8.44], [4.27, 13.47, 6.92], [6.21, 2.36, 2.72], [9.2, 10.4, 6.67], [5.56, 5.86, 0.37], [1.26, 7.5, 3.89], [12.13, 4.83, 3.28], [4.06, 7.62, 11.25], [0.02, 7.16, 12.56], [13.62, 1.67, 4.89], [12.69, 13.78, 12.62], [9.34, 3.9, 11.89], [2.1, 0.16, 12.29], [10.17, 1.99, 2.84], [8.18, 8.26, 12.26], [1.93, 2.2, 7.83], [10.87, 7.16, 7.41], [7.12, 7.87, 3.03], [13.43, 1.86, 10.34], [10.17, 1.87, 7.41], [9.31, 10.48, 2.8], [10.44, 9.75, 10.06], [5.95, 4.74, 11.1], [0.05, 7.92, 9.25], [11.25, 13.23, 5.1], [0.3, 12.41, 6.21], [6.99, 13.65, 0.1], [2.01, 11.09, 3.55], [3.0, 2.66, 4.56], [3.74, 8.46, 1.98], [12.27, 9.5, 4.59]]}}, "density": {"method": "The volume that VASP's r²SCAN+rVV10 gave after the learned potential's quench.", "known_error": "It was about 4% under the measured density in 32 chalcogenide glasses and films.", "g_per_cm3": 4.68}, "thermal_conductivity": {"method": "Calculated by the harmonic theory of Allen and Feldman, in r²SCAN+rVV10 without spin, by our plane-wave PAW DFT code. That relaxed the cell's atoms again at its volume, to 0.003 eV/Å, and found its force constants by perturbation theory, at 300 eV and Γ. They were interpolated to 4×4×4 wavevectors, with the long-ranged forces of the Born charges. A mode's diffusivity sums its couplings to the others by the heat flux, and we gave that sum's delta function a Gaussian's standard deviation of 0.4 meV, which is four spacings of the lower half of the modes. The modes have Bose–Einstein statistics, and the structure is frozen at every temperature. Anharmonicity, the long free paths of sound waves, any electrons' heat and a film's interfaces are left out.", "known_error": "It usually reads low, and it failed its check on changes. For about 35 chalcogenide glasses and films at room temperature, it gave a median of about 0.75 of the measured value, and 0.6 to 1.15 for eight in ten. Most bulk selenides read about 0.7, as did Ge₂Sb₂Te₅, the best-measured film, while one laboratory's films and two Te-rich glasses mostly read high. It followed the changes among bulk Ge–Ga–Se glasses, but among like tellurides it did worse than assuming none. Other temperatures are unchecked, and many such glasses soften or crystallise below 600 K.", "at_300_k_w_per_m_k": 0.16, "along_x_y_and_z_at_300_k_w_per_m_k": [0.124, 0.179, 0.177], "by_temperature_w_per_m_k": {"100 K": 0.142, "150 K": 0.152, "200 K": 0.156, "250 K": 0.158, "300 K": 0.16, "400 K": 0.161, "500 K": 0.162, "600 K": 0.162}}, "dielectric_response": {"method": "Perturbation theory in r²SCAN+rVV10 by our DFT code, on one shifted k-point, with the ions' part from the harmonic modes at Γ. One soft mode can dominate that part in a cell.", "known_error": "These weren't checked against measurements, and defect levels in a quenched cell's gap can inflate them. In 99 chalcogenide cells the electronic constant was a median 6% above that of a method in VASP, and the static one 9%.", "electronic_dielectric_constant": 8.49, "static_dielectric_constant": 17.1, "mean_born_charges_e": {"As": 1.74, "In": 2.98, "Se": -1.51}}, "run_times": ["r²SCAN+rVV10 relaxation, perturbation theory with a field and Allen–Feldman sums in our DFT code (98 atoms): 973 s on 16 vCPUs (AMD EPYC)."]}